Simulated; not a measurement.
{"formula": "YFePoO6", "space_group": "P-31c", "property": "refractive index and optical absorption", "method": {"name": "r²SCAN+U by independent particles, moved to HSE06's gap, without excitons, local fields, phonons or spin–orbit coupling", "program": "dft", "known_error": "We have no test on magnets, and in our tests on 54 other crystals with direct gaps over 1.2 eV, it missed the refractive index measured below the gap by 3% on average."}, "notes": ["In a magnet one shift for all transitions is crude, and those within an ion's own shell, which colour many such crystals, are missing. If p, d or f levels of Po form a band edge, spin–orbit coupling mixes them, which can brighten a weak or forbidden transition, though not one that parity forbids.", "The onsets share the error of HSE06's gap. In our tests on 44 magnetic insulators of 3d metals, HSE06 missed the measured gap, mostly an edge of absorption, by 0.7 eV on average, and was usually too wide.", "The remaining notes are on the crystal's structure and ground state.", "Nearly all the compounds of Po from which the hull is built are copies of like elements' compounds, so a missing competing phase is likelier than usual.", "In our tests on oxides, the gap in r²SCAN with a U missed measured ones by 0.5 eV on average, and was about as often too wide as too narrow.", "r²SCAN+U can choose the wrong magnetic order, or give one to a crystal that really has none."], "caution": "Some of these results are doubtful; see the notes after them.", "values": {"refractive_index_at_long_wavelengths": 2.1, "electronic_permittivity": 4.41, "refractive_index_at_589_nm": 2.19, "refractive_index_at_589_nm_by_polarisation": {"across c": 2.23, "along c": 2.1}, "birefringence_at_long_wavelengths": 0.117, "birefringence_at_589_nm": 0.135, "abbe_number": 14, "onset_of_direct_absorption_at_1_per_μm_eV": 3.02, "onset_above_band_gap_eV": 0.22, "onset_of_direct_absorption_at_10_per_μm_eV": 3.74, "direct_absorption_at_589_nm_per_μm": 0, "efficiency_of_an_ideal_solar_cell_0.5_μm_thick_by_direct_absorption_percent": 4.1}, "structure": {"cell": {"a": 5.285, "c": 9.776}, "sites": [["Y", "2b", 0, 0, 0], ["Fe", "2c", "1/3", "2/3", 0.25], ["Po", "2d", "2/3", "1/3", 0.25], ["O", "12i", -0.0018, 0.3551, 0.6363]], "relaxed_in": "r²SCAN+U (U = 2.5 eV on Fe)", "starting_structure": "a guess, made by putting other elements into another crystal's structure, with its cell estimated from like compounds, by learned potentials and a fit to DFT's volumes"}, "ground_state": {"method": "r²SCAN+U", "program": "dft", "energy_above_hull_meV_per_atom": 56, "magnetic_order": "antiferromagnetic"}, "notes_on_the_results": {"notes": ["Every transition is moved up by 1.03 eV, which makes the least direct gap 2.94 eV, as in HSE06. The band gap in HSE06 is 2.80 eV, and without phonons nothing is absorbed between the two.", "The transition across r²SCAN+U's least direct gap is forbidden or nearly so: its Kane energy 2|p|²/m is under 0.01 eV. The first transition at that point whose mean Kane energy is 1 eV or more lies 0.83 eV higher.", "The polarisations' onsets lie close together: their spread, from where one reaches 1 per μm to where all do, is 0.04 eV.", "Up to 10 eV, the mean ε₂, smoothed by 0.1 eV, has peaks of 0.76 at 3.3 eV, 3.3 at 4.7 eV, 2.9 at 5.6 eV and 5.6 at 7.7 eV.", "Sunlight (AM1.5G) offers 3.1 mA/cm² above the band gap of 2.80 eV, of which a film 500 nm thick on a mirror, with no reflection at its front, absorbs 1.8 by direct transitions. With only the radiative loss of a perfect absorber with that gap, a film's efficiency would be 4.1%.", "The order of its spins splits polarisations that the given structure makes alike, so the spread of the onsets is unsure, and the birefringence may owe something to that order."]}, "run_times": {"this_property": ["HSE06 single point with band energies (36 atoms, 16 k-points, bands at 5 k-points, spin-polarised): 2.0 min on 32 vCPUs (Intel Xeon).", "r²SCAN+U single point with independent-particle optics, 2 runs (36 atoms, 96 k-points, spin-polarised): 88 s (1 k-point for the optics, 91 empty bands) and 45 min (144 empty bands, k·p interpolation between the k-points) on 16 vCPUs.", "Together these used 13 vCPU-hours."]}}